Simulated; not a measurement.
{"formula": "Ca8Ga2Si", "space_group": "C2/m", "property": "magnetic moments under pressure", "method": {"name": "r²SCAN, from cells of slightly less and more volume with the shape and atoms relaxed, at 0 K", "program": "dft", "known_error": "In our tests of r²SCAN on three strongly magnetic metals, the net moment's fall with pressure was within 12% of the measured one in two of them, but three times too small in YFe₂, and in 29 crystals whose d ln m/d ln V was 1 or more, another meta-GGA found no magnetic order in half, and typically differed by a factor of two in the rest."}, "caution": "The crystal's structure or ground state is in some doubt; see the notes after the results.", "values": {"log_moment_slope_with_log_volume": 0.88, "hydrostatic_bulk_modulus_GPa": 26.8}, "structure": {"cell": {"a": 18.584, "b": 5.221, "c": 7.268, "beta": 109.15}, "sites": [["Ca", "4i", 0.0951, 0, 0.4373], ["Ca", "4i", 0.1645, 0, 0.9594], ["Ca", "4i", 0.2919, 0, 0.6886], ["Ca", "4i", 0.4714, 0, 0.2066], ["Ga", "4i", 0.3201, 0, 0.3002], ["Si", "2a", 0, 0, 0]], "relaxed_in": "r²SCAN", "starting_structure": "a calculated one from the Alexandria database"}, "ground_state": {"method": "r²SCAN", "program": "dft", "energy_above_hull_meV_per_atom": 40, "magnetic_order": "ferromagnetic"}, "notes_on_the_results": {"notes": ["With 2% less and more volume (steps of 0.02 in ln V), and the shape and atoms relaxed, in the same magnetic order, the pressure changes by +0.56 and −0.51 GPa, which is a bulk modulus of 26.8 GPa. Each 1% of volume changes a by 0.50%, b by 0.18% and c by 0.20%, and the angles too.", "The integral of the spin density's size, which is 0.22 μB per atom, changes by −1.81% when squeezed and by +1.73% when stretched, so d ln m/d ln V is 0.88. The net moment changes by −0.016 and +0.016 μB per formula unit.", "The remaining notes are on the crystal's structure and ground state.", "DFT often gives a metal weak moments that the real one lacks, so this one's may not be real."]}, "run_times": {"this_property": ["r²SCAN relaxation in a fixed cell, 7 runs (11 atoms, 315 k-points, spin-polarised): from 28 s (1 step) to 87 s (3 steps) on 16 vCPUs (AMD EPYC), summing to 6.9 min."]}}